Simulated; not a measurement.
{"formula": "Na2PbNiF6", "space_group": "C2/m", "property": "magnetic ground state among collinear orders", "method": {"name": "r²SCAN+U (U = 2.4 eV on Ni)", "program": "dft", "known_error": "On oxides and halides with a U in our tests, it told rightly whether a magnet has a net moment or is an antiferromagnet in 158 of 184, missed measured ordered moments by 0.3 μB on average, and gave an order to 10 of 11 that really have none. Its competing phases and elements may have used any of our builds. Put on one zero, their energies agreed within 0.13 meV per atom in nine of ten, but about one magnetic run in fifty ended in another state."}, "notes": ["The moments are spins alone, and a site's is that within a sphere whose radius is about 0.4 of its atom's shortest bond.", "The values with spin–orbit coupling rest on a further run, with no atom moved and the spins started along c. All the others leave it out.", "In our tests on five chlorides and bromides, the gap in r²SCAN with a U was up to 1.5 eV too narrow. We have tested no fluoride, whose gap may be several eV too narrow.", "With spin–orbit coupling a gap in r²SCAN+U is usually too narrow, so it needn't be nearer the real one than the gap without."], "caution": "Some of these results are doubtful; see the notes after them.", "values": {"magnetic_order": "antiferromagnetic", "kind_of_order_is_decided_in_this_method": true, "net_moment_μB_per_formula_unit": 0.0, "site_moments_μB": {"Ni": [1.75, -1.75]}, "with_spin_orbit": {"sizes_of_spin_moments_μB": {"Ni": 1.74}}, "without_it_on_the_same_k_points": {"sizes_of_spin_moments_μB": {"Ni": 1.75}}, "list_of_orders": [{"order": "the ground state's order (spins opposed in 1/3 of the Ni–Ni pairs at 5.77 Å, none at 5.97 Å and all at 5.99 Å)", "energy_meV_per_magnetic_atom": -1.1}, {"order": "spins opposed in all of the Ni–Ni pairs at 5.77 Å, none at 5.97 Å and none at 5.99 Å", "energy_meV_per_magnetic_atom": -1.0}, {"order": "spins opposed in 1/3 of the Ni–Ni pairs at 5.77 Å, all at 5.97 Å and half at 5.99 Å", "energy_meV_per_magnetic_atom": -0.7}, {"order": "spins opposed in 2/3 of the Ni–Ni pairs at 5.77 Å, all at 5.97 Å and half at 5.99 Å", "energy_meV_per_magnetic_atom": -0.2}, {"order": "parallel spins", "energy_meV_per_magnetic_atom": 0}]}, "structure": {"cell": {"a": 9.857, "b": 5.971, "c": 5.772, "beta": 122.53}, "sites": [["Na", "4i", 0.2483, 0, 0.702], ["Pb", "2a", 0, 0, 0], ["Ni", "2d", 0, 0.5, 0.5], ["F", "4i", 0.2847, 0, 0.1253], ["F", "8j", 0.0861, 0.2651, 0.3672]], "relaxed_in": "r²SCAN+U (U = 2.4 eV on Ni)", "starting_structure": "a calculated one from the Alexandria database"}, "ground_state": {"method": "r²SCAN+U", "program": "dft", "energy_above_hull_meV_per_atom": 79}, "notes_on_the_results": {"notes": ["By their coarse meshes of k-points, the list's energies can be several meV off.", "Spins are opposed in 1/3 of the Ni–Ni pairs at 5.77 Å and in none at 5.97 Å. The spins form alternating (001) layers, 4.9 Å apart.", "This is the lowest state found from seven collinear starts. The list's distances and energies, per Ni, are from rougher runs with fewer k-points, on the structure relaxed from parallel spins. With the full k-points, and relaxed only where that promised a gain, this state lies 1.0 meV per Ni below parallel spins. Relaxing this order promised next to no gain, so its structure is the one to which the parallel start relaxed. The list leaves out further states, from −0.1 up."]}}